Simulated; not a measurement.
{"formula": "Ba2PtHfO6", "space_group": "Fm-3m", "property": "Seebeck coefficient against doping and temperature", "of": {"carriers": "electrons"}, "method": {"name": "Boltzmann equation at a constant relaxation time, on r²SCAN's bands with spin–orbit coupling", "program": "The DFT code and BoltzTraP2 26.3.1", "known_error": "In our only tests with gaps over 1 eV in r²SCAN, on three oxides and TiCoSb, whose gaps reach 2.2 eV, it fell short of all 14 measured coefficients, typically by a third."}, "notes": ["BoltzTraP2 interpolated the bands from 201 k-points that symmetry leaves distinct, and misses further points near the edges by about 1 meV.", "Each mass is that of one parabolic band with as many electrons and the same conductivity or Seebeck coefficient.", "While one sign of carrier conducts, the coefficient depends on how the relaxation time changes with energy, and not on its length. The second set of values has scattering in proportion to the density of states, which in doped crystals missed measurements by more, nearly always falling short, and sometimes had the wrong sign.", "Doping only moves the Fermi level in the static crystal's bands, which is crude at 10²¹ per cm³. Phonon drag and polarons are left out, and whether the crystal can be so doped or so heated isn't calculated.", "The remaining notes are on the crystal's structure and ground state.", "In our tests on compounds of Rh, Ir, Pd, Pt or Au with oxygen or a halogen, the gap in r²SCAN was typically 30 to 50% narrower than HSE06's, which may itself be too wide.", "With spin–orbit coupling a gap in r²SCAN is usually too narrow, so it needn't be nearer the real one than the gap without."], "caution": "Some of these results are doubtful; see the notes after them.", "values": {"net_doping_per_cm3": [1e+18, 1e+19, 1e+20, 1e+21], "seebeck_coefficient_microvolt_per_K": {"300 K": [-644, -445, -248, -81], "600 K": [-722, -523, -326, -143], "900 K": [-769, -571, -373, -183]}, "seebeck_coefficient_with_scattering_by_density_of_states_microvolt_per_K": {"300 K": [-613, -415, -222, -42], "600 K": [-682, -484, -286, -101], "900 K": [-729, -530, -333, -145]}, "conductivity_over_relaxation_time_1e18_per_ohm_m_s": {"300 K": [0.053, 0.53, 5.2, 45], "600 K": [0.046, 0.46, 4.5, 41], "900 K": [0.04, 0.4, 4.0, 37]}, "fermi_level_above_the_conduction_band_bottom_eV": {"300 K": [-0.13, -0.07, -0.01, 0.1], "600 K": [-0.32, -0.2, -0.08, 0.08], "900 K": [-0.53, -0.35, -0.16, 0.04]}, "conductivity_mass_in_electron_masses": {"300 K": [0.53, 0.53, 0.54, 0.63], "600 K": [0.62, 0.62, 0.62, 0.69], "900 K": [0.7, 0.7, 0.7, 0.76]}, "seebeck_mass_in_electron_masses": {"300 K": [3.2, 3.2, 3.1, 2.8], "600 K": [2.9, 2.9, 2.9, 2.9], "900 K": [2.8, 2.8, 2.8, 2.8]}, "highest_power_factor_over_relaxation_time_1e10_W_per_m_K2_s": {"300 K": 38, "600 K": 84, "900 K": 120}, "doping_at_that_power_factor_per_cm3": {"300 K": 3e+20, "600 K": 8e+20, "900 K": 1e+21}, "seebeck_coefficient_at_that_power_factor_microvolt_per_K": {"300 K": -166, "600 K": -156, "900 K": -183}, "gap_of_these_bands_eV": 2.01}, "structure": {"cell": {"a": 8.187}, "sites": [["Ba", "8c", 0.25, 0.25, 0.25], ["Pt", "4a", 0, 0, 0], ["Hf", "4b", 0.5, 0.5, 0.5], ["O", "24e", 0.2474, 0, 0]], "relaxed_in": "r²SCAN", "starting_structure": "a calculated one from the Alexandria database"}, "ground_state": {"method": "r²SCAN", "program": "dft", "energy_above_hull_meV_per_atom": 0, "magnetic_order": "none"}, "notes_on_the_results": {"notes": ["The bands have a gap of 2.01 eV, against a gap of 2.11 eV without spin–orbit coupling.", "Within 0.3 eV of their bottom, the conduction bands have minima at Γ (one valley, shared by 2 bands) and at X (3 valleys, 0.16 eV higher). Valleys with a barrier of under 15 meV between them count as one.", "The highest power factor is sought among the dopings of 10¹⁷ to 10²¹ per cm³ that give the coefficient the carriers' own sign, and leave the Fermi level within 0.5 eV of the gap. At 900 K it is still rising at one of those limits."]}, "run_times": {"this_property": ["r²SCAN+SOC single point with band energies (10 atoms, 4×4×4 k-mesh, bands at 20 k-points): 13 s on 4 vCPUs (AMD EPYC).", "r²SCAN+SOC single point with band energies, 2 runs (10 atoms, 4×4×4 k-mesh): 11 s (bands at 91 k-points) and 21 s (bands at 122 k-points) on 16 vCPUs (AMD EPYC).", "BoltzTraP2, band interpolation and Boltzmann transport (10 atoms, 5 bands, 201 irreducible k-points): 5 s on 4 vCPUs (Intel Xeon).", "BoltzTraP2, band interpolation and search for valleys (10 atoms, 5 bands, 201 irreducible k-points): 3 s on 4 vCPUs (Intel Xeon).", "Together these used 9.9 vCPU-minutes."]}}